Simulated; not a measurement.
{"formula": "YNi5Al7", "space_group": "Imm2", "property": "plasma frequency and Fermi velocity", "method": {"name": "r²SCAN", "program": "The DFT code and BoltzTraP2 26.3.1", "known_error": "In our tests on 28 metals, its plasma frequencies missed the measured ones by 13% in the median and were mostly too high, most of all in the magnets Fe and FeSn, at 1.7 and 2.6 times the measured."}, "notes": ["BoltzTraP2 interpolated the bands from 1408 irreducible k-points. The sums over the Fermi surface are at 300 K, without spin–orbit coupling. The plasma frequency is Drude's, unscreened. All electrons are taken to have one mean free path λ, which isn't calculated. Correlations that make electrons heavier are left out."], "values": {"plasma_frequency_eV": 2.66, "rms_fermi_velocity_1e5_m_per_s": 3.46, "resistivity_times_mean_free_path_1e-16_ohm_m2": 27.2, "lowest_plasma_frequency_eV": 2.09, "highest_plasma_frequency_eV": 3.51, "resistivity_times_mean_free_path_along_best_axis_1e-16_ohm_m2": 17.6, "resistivity_times_mean_free_path_along_worst_axis_1e-16_ohm_m2": 37.9}, "structure": {"cell": {"a": 4.943, "b": 8.594, "c": 8.43}, "sites": [["Y", "2a", 0, 0, 0], ["Ni", "2b", 0, 0.5, 0.276], ["Ni", "8e", 0.2481, 0.2587, 0.7528], ["Al", "2a", 0, 0, 0.3506], ["Al", "2a", 0, 0, 0.6634], ["Al", "2b", 0, 0.5, 0.7309], ["Al", "4d", 0, 0.2908, 0.4937], ["Al", "4d", 0, 0.346, 0.0203]], "relaxed_in": "r²SCAN", "starting_structure": "a calculated one from the Alexandria database"}, "ground_state": {"method": "r²SCAN", "program": "dft", "energy_above_hull_meV_per_atom": 60, "magnetic_order": "none"}, "notes_on_the_results": {"notes": ["The plasma frequency is 3.51 eV along c, 2.14 along a and 2.09 along b, with a root mean square of 2.66. On their own k-mesh, these sums have 0.31 states per eV and atom at the Fermi level.", "The resistivity times λ is 17.6 × 10⁻¹⁶ Ω m² along c, 36.7 along a and 37.9 along b, with a harmonic mean of 27.2."]}, "run_times": {"this_property": ["r²SCAN single point with band energies, 8 runs (13 atoms, 256 k-points): from 6 s (bands at 89 k-points) to 32 s (bands at 704 k-points) on 16 vCPUs (AMD EPYC), summing to 3.0 min.", "BoltzTraP2, band interpolation and Boltzmann transport, 4 runs (13 atoms, 6 bands): from 3 s (89 irreducible k-points) to 10 s (1,408 irreducible k-points) on 4 vCPUs (Intel Xeon), summing to 20 s.", "Together these used 49 vCPU-minutes."]}}